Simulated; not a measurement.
{"formula": "Ba5P9", "space_group": "Fdd2", "property": "Raman spectrum", "method": {"name": "harmonic modes at Γ, from force constants by displacements in r²SCAN+rVV10", "program": "The DFT code, with our own scripts for the modes and their symmetries", "known_error": "In our tests on 8 metals, half of 23 measured Raman lines were met within 2.1%, but three were 13 to 15% off."}, "notes": ["Only a few kinds of bond are examined in naming a mode's motion, so it may also stretch others.", "The lines' areas aren't calculated.", "The k-points can move a metal's low modes far: in our tests a denser mesh raised one by half in one metal, and made a large imaginary one real in another."], "caution": "Some of these results are doubtful; see the notes after them.", "structure": {"cell": {"a": 15.687, "b": 18.969, "c": 10.256}, "sites": [["Ba", "8a", 0, 0, 0], ["Ba", "16b", 0.0125, 0.1828, 0.7677], ["Ba", "16b", 0.0155, 0.1088, 0.3641], ["P", "8a", 0, 0, 0.6165], ["P", "16b", 0.04, 0.3238, 0.5917], ["P", "16b", 0.0979, 0.1754, 0.0594], ["P", "16b", 0.1058, 0.2394, 0.491], ["P", "16b", 0.1145, 0.0284, 0.73]], "relaxed_in": "r²SCAN+rVV10", "starting_structure": "a measured one from the Crystallography Open Database"}, "values": {"lines_allowed_by_symmetry": 81, "strongest_line_cm-1": null, "strongest_line_percent_of_area": null, "strongest_line_efficiency_1e-9_per_cm_per_sr": null, "total_efficiency_1e-9_per_cm_per_sr": null, "lines": [{"frequency_cm-1": 28, "symmetry": "B2", "kinetic_energy_and_motion": "Ba 74%, P 26%"}, {"frequency_cm-1": 29, "symmetry": "B1", "kinetic_energy_and_motion": "Ba 62%, P 38%"}, {"frequency_cm-1": 48, "symmetry": "B1", "kinetic_energy_and_motion": "Ba 74%, P 26%"}, {"frequency_cm-1": 53, "symmetry": "A2", "kinetic_energy_and_motion": "Ba 89%"}, {"frequency_cm-1": 56, "symmetry": "B2", "kinetic_energy_and_motion": "Ba 76%, P 24%"}, {"frequency_cm-1": 58, "symmetry": "A1", "kinetic_energy_and_motion": "Ba 92%"}, {"frequency_cm-1": 59, "symmetry": "A2", "kinetic_energy_and_motion": "Ba 74%, P 26%"}, {"frequency_cm-1": 65, "symmetry": "B1", "kinetic_energy_and_motion": "Ba 77%, P 23%"}, {"frequency_cm-1": 67, "symmetry": "B2", "kinetic_energy_and_motion": "Ba 58%, P 42%"}, {"frequency_cm-1": 68, "symmetry": "A2", "kinetic_energy_and_motion": "Ba 89%"}, {"frequency_cm-1": 70, "symmetry": "A1", "kinetic_energy_and_motion": "Ba 87%"}, {"frequency_cm-1": 73, "symmetry": "B1", "kinetic_energy_and_motion": "Ba 94%"}, {"frequency_cm-1": 73, "symmetry": "B2", "kinetic_energy_and_motion": "Ba 88%"}, {"frequency_cm-1": 74, "symmetry": "A2", "kinetic_energy_and_motion": "Ba 72%, P 28%"}, {"frequency_cm-1": 78, "symmetry": "B2", "kinetic_energy_and_motion": "Ba 87%"}, {"frequency_cm-1": 78, "symmetry": "A1", "kinetic_energy_and_motion": "Ba 87%"}, {"frequency_cm-1": 79, "symmetry": "A2", "kinetic_energy_and_motion": "Ba 90%"}, {"frequency_cm-1": 81, "symmetry": "B1", "kinetic_energy_and_motion": "Ba 94%"}, {"frequency_cm-1": 83, "symmetry": "A1", "kinetic_energy_and_motion": "Ba 76%, P 24%"}, {"frequency_cm-1": 85, "symmetry": "B2", "kinetic_energy_and_motion": "Ba 93%"}, {"frequency_cm-1": 87, "symmetry": "A1", "kinetic_energy_and_motion": "Ba 89%"}, {"frequency_cm-1": 87, "symmetry": "B1", "kinetic_energy_and_motion": "Ba 86%"}, {"frequency_cm-1": 93, "symmetry": "A1", "kinetic_energy_and_motion": "Ba 91%"}, {"frequency_cm-1": 93, "symmetry": "B2", "kinetic_energy_and_motion": "Ba 71%, P 29%"}, {"frequency_cm-1": 95, "symmetry": "A2", "kinetic_energy_and_motion": "Ba 56%, P 44%"}, {"frequency_cm-1": 97, "symmetry": "A2", "kinetic_energy_and_motion": "Ba 81%, P 19%"}, {"frequency_cm-1": 98, "symmetry": "B1", "kinetic_energy_and_motion": "Ba 86%"}, {"frequency_cm-1": 100, "symmetry": "B2", "kinetic_energy_and_motion": "P 64%, Ba 36%"}, {"frequency_cm-1": 102, "symmetry": "B1", "kinetic_energy_and_motion": "P 54%, Ba 46%"}, {"frequency_cm-1": 106, "symmetry": "B1", "kinetic_energy_and_motion": "P 64%, Ba 36%"}, {"frequency_cm-1": 110, "symmetry": "B2", "kinetic_energy_and_motion": "Ba 64%, P 36%"}, {"frequency_cm-1": 115, "symmetry": "A1", "kinetic_energy_and_motion": "P 61%, Ba 39%"}, {"frequency_cm-1": 116, "symmetry": "A2", "kinetic_energy_and_motion": "Ba 73%, P 27%"}, {"frequency_cm-1": 118, "symmetry": "A2", "kinetic_energy_and_motion": "P 79%, Ba 21%; bends P₉ groups"}, {"frequency_cm-1": 119, "symmetry": "B2", "kinetic_energy_and_motion": "P 77%, Ba 23%; bends P₉ groups"}, {"frequency_cm-1": 119, "symmetry": "B1", "kinetic_energy_and_motion": "P 70%, Ba 30%"}, {"frequency_cm-1": 131, "symmetry": "A1", "kinetic_energy_and_motion": "P 87%; bends P₉ groups"}, {"frequency_cm-1": 135, "symmetry": "B2", "kinetic_energy_and_motion": "P 76%, Ba 24%"}, {"frequency_cm-1": 136, "symmetry": "B1", "kinetic_energy_and_motion": "P 85%, Ba 15%"}, {"frequency_cm-1": 141, "symmetry": "A2", "kinetic_energy_and_motion": "P 84%, Ba 16%"}, {"frequency_cm-1": 151, "symmetry": "A1", "kinetic_energy_and_motion": "P 93%; bends P₉ groups"}, {"frequency_cm-1": 153, "symmetry": "B2", "kinetic_energy_and_motion": "P 95%; bends P₉ groups"}, {"frequency_cm-1": 156, "symmetry": "A1", "kinetic_energy_and_motion": "P 87%; bends P₉ groups"}, {"frequency_cm-1": 158, "symmetry": "B1", "kinetic_energy_and_motion": "P 94%; bends P₉ groups"}, {"frequency_cm-1": 160, "symmetry": "A2", "kinetic_energy_and_motion": "P 86%"}, {"frequency_cm-1": 160, "symmetry": "A1", "kinetic_energy_and_motion": "P 88%; bends P₉ groups"}, {"frequency_cm-1": 162, "symmetry": "B1", "kinetic_energy_and_motion": "P 88%"}, {"frequency_cm-1": 163, "symmetry": "A2", "kinetic_energy_and_motion": "P 89%; bends P₉ groups"}, {"frequency_cm-1": 166, "symmetry": "B2", "kinetic_energy_and_motion": "P 90%; turns P₉ groups"}, {"frequency_cm-1": 171, "symmetry": "B2", "kinetic_energy_and_motion": "P 95%; bends P₉ groups"}, {"frequency_cm-1": 173, "symmetry": "B1", "kinetic_energy_and_motion": "P 97%"}, {"frequency_cm-1": 175, "symmetry": "A1", "kinetic_energy_and_motion": "P 95%; bends P₉ groups"}, {"frequency_cm-1": 183, "symmetry": "B1", "kinetic_energy_and_motion": "P 98%; bends P₉ groups"}, {"frequency_cm-1": 184, "symmetry": "B2", "kinetic_energy_and_motion": "P 98%; bends P₉ groups"}, {"frequency_cm-1": 185, "symmetry": "A2", "kinetic_energy_and_motion": "P 95%; bends P₉ groups"}, {"frequency_cm-1": 200, "symmetry": "A1", "kinetic_energy_and_motion": "P 90%; bends P₉ groups"}, {"frequency_cm-1": 203, "symmetry": "B2", "kinetic_energy_and_motion": "P 90%; bends P₉ groups"}, {"frequency_cm-1": 206, "symmetry": "A2", "kinetic_energy_and_motion": "P 94%; bends P₉ groups"}, {"frequency_cm-1": 210, "symmetry": "B1", "kinetic_energy_and_motion": "P 94%; bends P₉ groups"}, {"frequency_cm-1": 221, "symmetry": "A2", "kinetic_energy_and_motion": "P 98%; bends P₉ groups"}, {"frequency_cm-1": 225, "symmetry": "A1", "kinetic_energy_and_motion": "P 95%; bends P₉ groups"}, {"frequency_cm-1": 257, "symmetry": "B1", "kinetic_energy_and_motion": "P 99%; bends P₉ groups"}, {"frequency_cm-1": 259, "symmetry": "B2", "kinetic_energy_and_motion": "P 99%; bends P₉ groups"}, {"frequency_cm-1": 261, "symmetry": "A1", "kinetic_energy_and_motion": "P 99%; bends P₉ groups"}, {"frequency_cm-1": 264, "symmetry": "A2", "kinetic_energy_and_motion": "P 99%; bends P₉ groups"}, {"frequency_cm-1": 386, "symmetry": "A2", "kinetic_energy_and_motion": "P 100%; stretches P–P symmetrically"}, {"frequency_cm-1": 389, "symmetry": "B2", "kinetic_energy_and_motion": "P 100%; stretches P–P"}, {"frequency_cm-1": 395, "symmetry": "A1", "kinetic_energy_and_motion": "P 100%; stretches P–P"}, {"frequency_cm-1": 396, "symmetry": "B1", "kinetic_energy_and_motion": "P 100%; stretches P–P"}, {"frequency_cm-1": 401, "symmetry": "A2", "kinetic_energy_and_motion": "P 100%; stretches P–P"}, {"frequency_cm-1": 404, "symmetry": "B2", "kinetic_energy_and_motion": "P 100%; stretches P–P antisymmetrically"}, {"frequency_cm-1": 404, "symmetry": "B1", "kinetic_energy_and_motion": "P 100%; stretches P–P antisymmetrically"}, {"frequency_cm-1": 418, "symmetry": "A1", "kinetic_energy_and_motion": "P 100%; stretches P–P"}, {"frequency_cm-1": 439, "symmetry": "B1", "kinetic_energy_and_motion": "P 100%; stretches P–P"}, {"frequency_cm-1": 440, "symmetry": "A2", "kinetic_energy_and_motion": "P 100%; stretches P–P"}, {"frequency_cm-1": 441, "symmetry": "B2", "kinetic_energy_and_motion": "P 100%; stretches P–P"}, {"frequency_cm-1": 443, "symmetry": "A1", "kinetic_energy_and_motion": "P 100%; stretches P–P"}, {"frequency_cm-1": 465, "symmetry": "A2", "kinetic_energy_and_motion": "P 100%; stretches P–P"}, {"frequency_cm-1": 466, "symmetry": "B2", "kinetic_energy_and_motion": "P 100%; stretches P–P"}, {"frequency_cm-1": 468, "symmetry": "B1", "kinetic_energy_and_motion": "P 100%; stretches P–P"}, {"frequency_cm-1": 472, "symmetry": "A1", "kinetic_energy_and_motion": "P 100%; stretches P–P"}], "optical_modes_by_where_symmetry_allows_them": {"Raman": "20A2", "Raman and infrared": "19A1 + 21B1 + 21B2"}}, "ground_state": {"method": "r²SCAN+rVV10", "program": "dft", "energy_above_hull_meV_per_atom": 0, "magnetic_order": "none"}, "notes_on_the_results": {"notes": ["In r²SCAN+rVV10 the crystal has no gap, so any laser would be in resonance.", "A separate calculation of its harmonic spectrum, by frozen waves, found no imaginary mode at its own wavevectors."]}, "run_times": {"this_property": ["r²SCAN+rVV10 finite-difference Γ-point phonons with their ground state (28 atoms, 135 k-points): 43 min on 16 vCPUs (AMD EPYC)."]}}